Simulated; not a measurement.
{"formula": "CsTlRuF6", "space_group": "Imm2", "property": "band gap", "method": {"name": "HSE06, without phonons or spin–orbit coupling", "program": "dft", "known_error": "In our one test on a magnet of a 4d or 5d metal HSE06's gap was about 2 eV wider than the measured one, and in 44 magnetic insulators of 3d metals it missed by 0.7 eV on average."}, "notes": ["Whether the gap is direct is judged in the zone of the magnetic cell, which is twice as large as the crystal's primitive cell and folds its bands.", "Excitations within a partly filled d shell can absorb light far below this gap.", "Spin–orbit coupling, which is left out, may change this gap.", "The remaining notes are on the crystal's structure and ground state.", "The magnetic orders were compared without spin–orbit coupling, which is strong on Ru, and can change which is lowest.", "r²SCAN can choose the wrong magnetic order, or give one to a crystal that really has none."], "caution": "The crystal's structure or ground state is in some doubt; see the notes after the results.", "values": {"band_gap_eV": 2.53, "gap_type": "direct", "least_direct_gap_eV": 2.53, "band_gap_with_spin_orbit_eV": null}, "structure": {"cell": {"a": 6.078, "b": 11.261, "c": 11.142}, "sites": [["Cs", "2a", 0, 0, 0], ["Cs", "2b", 0, 0.5, 0.1197], ["Tl", "4d", 0, 0.1712, 0.3501], ["Ru", "4d", 0, 0.2386, 0.7274], ["F", "4d", 0, 0.128, 0.6006], ["F", "4d", 0, 0.3451, 0.8589], ["F", "8e", 0.2335, 0.3283, 0.651], ["F", "8e", 0.236, 0.1486, 0.8062]], "relaxed_in": "r²SCAN", "starting_structure": "a calculated one from the Alexandria database"}, "ground_state": {"method": "r²SCAN", "program": "dft", "energy_above_hull_meV_per_atom": 36, "band_gap_eV": 0.73, "band_gap_with_spin_orbit_eV": 0.7, "magnetic_order": "antiferromagnetic", "kind_of_order_is_decided_in_this_method": false}, "notes_on_the_results": {"notes": ["HSE06 with spin–orbit coupling isn't set up here for magnets. The change that the coupling makes in r²SCAN would leave a gap of 2.50 eV, but what it does to this partly filled shell there needn't hold in HSE06.", "The remaining notes are on the crystal's structure and ground state.", "The crystal's relaxation began in space group P312 with 9 atoms in the primitive cell, and didn't keep that symmetry.", "The magnetic order is undecided, since the lowest states are too close to rank with confidence.", "The pattern of the opposed spins is in doubt, since the order that was lowest in rougher runs seems to lack a change of structure by which the ground state gained."]}, "run_times": {"this_property": ["HSE06 single point with band energies (36 atoms, 12 k-points, bands at 3 k-points, spin-polarised): 1.9 min on 32 vCPUs (Intel Xeon)."]}}